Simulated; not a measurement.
{"formula": "Li2ZrS3", "space_group": "C2/m", "property": "relaxed structure and formation energy", "method": {"name": "r²SCAN", "program": "dft", "known_error": "On compounds other than oxides and halides in our tests, it missed measured formation enthalpies by 0.06 eV per atom and volumes by 1.6% on average. Its competing phases and elements may have used any of our builds. Put on one zero, their energies agreed within 0.13 meV per atom in nine of ten, but about one magnetic run in fifty ended in another state."}, "notes": ["A learned potential took the relaxation's first steps, and DFT finished it. No distortion of lower symmetry was looked for, except any that an order of spins or orbitals brings, so the crystal may be unstable against one.", "The hull is built from a list of measured and predicted phases of these elements, in the same method. Most of those were relaxed by a learned potential and then loosely by DFT, which in a few left the potential's cell as it was.", "In our tests the cohesive energies of 22 transition metals missed by 0.4 eV per atom on average, and a compound carries its elements' errors in proportion.", "A label such as Li1 counts that element's sites, in the structure's order.", "The formation energy is relative to bcc Li, ω-Zr (lower in r²SCAN than its usual form) and orthorhombic S₈.", "Our list of phases has no other structure of this formula, so none was compared.", "The gap in r²SCAN is typically 20 to 30% too narrow, by our tests."], "structure": {"cell": {"a": 6.421, "b": 11.113, "c": 6.435, "beta": 109.55}, "sites": [["Li", "2a", 0, 0, 0], ["Li", "2d", 0, 0.5, 0.5], ["Li", "4g", 0, 0.3335, 0], ["Zr", "4h", 0, 0.167, 0.5], ["S", "4i", 0.2352, 0, 0.7443], ["S", "8j", 0.2466, 0.1726, 0.2588]], "relaxed_in": "r²SCAN", "before_relaxation": {"source": "a calculated one, made by putting other elements into a structure from the Materials Project or the Crystallography Open Database and relaxing it with the learned potential PET-OMat", "space_group": "C2/m", "cell": {"a": 6.433, "b": 11.135, "c": 6.411, "beta": 109.6}, "sites": [["Li", "2a", 0, 0, 0], ["Li", "2d", 0, 0.5, 0.5], ["Li", "4g", 0, 0.3332, 0], ["Zr", "4h", 0, 0.1667, 0.5], ["S", "4i", 0.2357, 0, 0.7458], ["S", "8j", 0.2471, 0.1724, 0.2578]]}}, "values": {"formation_energy_eV_per_atom": -1.732, "energy_above_hull_meV_per_atom": 0, "cohesive_energy_eV_per_atom": 4.68, "band_gap_eV": 1.8, "gap_is_direct": false, "least_direct_gap_eV": 1.84, "density_g_per_cm3": 3.09, "volume_Å3_per_atom": 18.03, "magnetic_order": "none", "dimensions_of_bonding": 3, "is_polar": false, "nearest_neighbours_Å": {"Zr–S": 2.56, "Li–S": 2.58}, "neighbours": {"Li1": "6 S (2 at 2.58 and 4 at 2.68 Å) [LiS₆ octahedron]", "Li2": "6 S (4 at 2.65 and 2 at 2.67 Å) [LiS₆ octahedron]", "Li3": "6 S (2 at 2.59, 2 at 2.67 and 2 at 2.69 Å) [LiS₆ octahedron]", "Zr": "6 S (4 at 2.56 and 2 at 2.57 Å) [ZrS₆ octahedron]", "S1": "2 Zr at 2.57 Å and 4 Li (1 at 2.58 and 3 at 2.67 Å)", "S2": "2 Zr at 2.56 Å and 4 Li at 2.59 to 2.69 Å"}, "shortest_distances_of_other_pairs_Å": {"Li–Li": 3.7, "Li–Zr": 3.7, "Zr–Zr": 3.7}, "lowest_mixture_of_other_formulas": [{"formula": "Li19Zr11S30", "space_group": "C2/m", "share_of_atoms": 0.8, "formation_energy_eV_per_atom": -1.734, "structure_is_by_analogy": true}, {"formula": "Li2S", "space_group": "Fm-3m", "share_of_atoms": 0.12, "formation_energy_eV_per_atom": -1.511, "structure_is_from": "the Materials Project"}, {"formula": "ZrS3", "space_group": "P2_1/m", "share_of_atoms": 0.08, "formation_energy_eV_per_atom": -1.418, "structure_is_from": "the Materials Project"}], "energy_above_that_mixture_meV_per_atom": -49}, "notes_on_the_results": {"notes": ["Through their 6 S, Li1 and Li3 each share edges with 8 Li and 4 Zr, and corners with 2 Li (Li–S–Li 176 to 177°) and 4 Zr. Through its 6 S, Li2 shares edges with 6 Li and 6 Zr, and corners with 6 Li (Li–S–Li 176 to 177°). Through its 6 S, Zr shares edges with 9 Li and 3 Zr, and corners with 6 Li.", "The relaxed crystal is itself among the listed phases, one built by analogy with a form of Na₂ZrS₃.", "No moments survive from a start with parallel spins.", "The band gap is indirect, from Γ to the zone-boundary point k = (0, 1, 0). The least direct gap lies at the zone-boundary point k = (0, 1, 0). Here k is in the reciprocal axes of the conventional cell."]}, "run_times": {"relaxation_and_ground_state": ["The learned potential PET-MAD, first guess at the structure, which DFT may not use (12 atoms): 10 s on 4 vCPUs (AMD EPYC).", "r²SCAN single point, 2 runs (12 atoms): 6 s (36 k-points, spin-polarised) and 14 s (192 k-points) on 4 vCPUs.", "r²SCAN relaxation (12 atoms, 36 k-points, 5 steps): 8 s on 4 vCPUs (Intel Xeon).", "r²SCAN single point with band energies (12 atoms, 36 k-points, bands at 107 k-points): 9 s on 16 vCPUs (Intel Xeon).", "r²SCAN single point with band energies (12 atoms, 36 k-points, bands at 28 k-points): 5 s on 4 vCPUs (AMD EPYC).", "Together these used 5.3 vCPU-minutes."]}}